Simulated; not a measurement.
{"formula": "Hf5Sn3S", "space_group": "P6_3/mcm", "property": "optical response and colour of a metal", "method": {"name": "r²SCAN", "program": "dft", "known_error": "In our tests on 21 metals, its reflectance near 633 nm missed the measured one by 4 percentage points in the median, but by 19 to 28 in copper, TiN and AuAl₂, and in an earlier test by 38 in VN."}, "notes": ["The spectrum is that of independent particles, without local fields or spin–orbit coupling. The free electrons' damping isn't calculated, but taken as 0.1 eV. The transitions between bands are smeared by 0.1 eV, and their lifetimes, which would smooth peaks and dips, are left out.", "A reflectance is a flat surface's at normal incidence, and the colour is that of its mirror reflection in daylight. They and ε are means over polarisations. The film is free-standing and has that mean ε, and the sunlight is AM1.5G. The sphere is far smaller than the wavelength, and a value for a range is a mean over photon energy.", "The lowest plasmon is taken as the first energy at which ε₁ rises through zero with an ε₂ under 2, or under 5 if that zero is sharp. The strongest peak of energy loss can lie far higher. Over 8 eV ε₁ often grazes zero, so the plasmon can be many eV wide, and another zero could have counted. Its energy hasn't been tested against measurement."], "structure": {"cell": {"a": 8.451, "c": 5.908}, "sites": [["Hf", "4d", "1/3", "2/3", 0], ["Hf", "6g", 0.2551, 0, 0.25], ["Sn", "6g", 0.6017, 0, 0.25], ["S", "2b", 0, 0, 0]], "relaxed_in": "r²SCAN", "starting_structure": "a guess, made by putting other elements into another crystal's structure, and relaxing or resizing it with learned potentials"}, "values": {"unscreened_plasma_energy_of_free_electrons_eV": 2.62, "least_unscreened_plasma_energy_over_polarisations_eV": 2.14, "polarisation_of_plasmon_and_onset": "along c", "lowest_plasmon_eV": 17.81, "interband_onset_eV": null, "reflectance_percent": {"450 nm": 46, "550 nm": 48, "633 nm": 50, "650 nm": 49}, "permittivity_at_633_nm": {"ε1": 6.9, "ε2": 20}, "interband_ε2": {"0.5 eV": 53, "0.75 eV": 47, "1 eV": 30, "1.25 eV": 21, "1.5 eV": 20, "2 eV": 21, "3 eV": 14, "5 eV": 12}, "colour_CIELAB": {"L*": 75, "a*": 1, "b*": 3, "C*": 3}, "sunlight_absorbed_by_an_opaque_piece_percent": 48, "daylight_through_a_10_nm_film_percent": 25, "width_of_hyperbolic_range_eV": 0.0, "absorption_of_a_small_sphere_in_water_um2_per_um3": {"400 to 700 nm": 13, "700 to 1350 nm": 5.5}, "mean_interband_ε2_from_800_to_2500_nm": 33}, "ground_state": {"method": "r²SCAN", "program": "dft", "energy_above_hull_meV_per_atom": 0, "magnetic_order": "none"}, "notes_on_the_results": {"notes": ["The free electrons' plasma energy is 2.62 eV (2.1 across c and 3.4 along c). The plasmon is given for light polarised along c, where the crystal conducts best. That polarisation's ε₁ first rises through zero at 0.45 eV, but with an ε₂ of 51 that is too damped to count as a plasmon. The lowest zero that is sharp, or has little loss, is the plasmon at 17.81 eV.", "For light polarised along c, the ε₂ of the transitions between bands is already over 1 at 0.3 eV, the lowest energy that is looked at, so no onset is given. A clear window, in which it stays under 1 just above the plasmon, is looked for only where the plasmon lies under 5 eV.", "At 633 nm, depending on the polarisation, it reflects 48% across c and 54% along c, a contrast of 6 points.", "The absorption of a small sphere of it in water has no strong, clear peak between 0.5 and 5 eV, but rises to 41 μm² per μm³ by 5 eV. The sphere's plasmon needs ε₁ near −3.5 and a small ε₂.", "From 4.34 eV to 5.09 eV, ε₁ is negative for one polarisation and positive for another, and that is the widest of several such stretches. But to count as hyperbolic it has to be larger in size than ε₂ in both, and no such range is 0.05 eV wide. Within that stretch it comes nearest at 4.65 eV, where ε is 2.0 + 14i across c and −2.2 + 16i along c."]}, "run_times": {"this_property": ["r²SCAN single point with independent-particle optics (18 atoms, 200 k-points, 334 bands, k·p interpolation between the k-points): 5.2 min on 4 vCPUs (Intel Xeon)."]}}